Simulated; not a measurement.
{"formula": "Cu6TaNbTe8", "space_group": "P-4m2", "property": "band gap", "method": {"name": "HSE06, without phonons or spin–orbit coupling, but for the values that name the coupling", "program": "dft", "known_error": "In our tests on nine compounds of Cu with an early transition metal, HSE06 was usually too wide, by 0.3 eV on average, and in two such oxides of Ag it was within 0.25."}, "notes": ["Whether the gap is direct is left open, since the calculated cell is nearly 8 copies of a smaller one, whose bands it folds together.", "The change that spin–orbit coupling makes to the gap is from HSE06 made self-consistent with it."], "structure": {"cell": {"a": 8.347, "c": 5.902}, "sites": [["Cu", "1a", 0, 0, 0], ["Cu", "1b", 0.5, 0.5, 0], ["Cu", "4i", 0.2504, 0.2504, 0.5], ["Ta", "1c", 0.5, 0.5, 0.5], ["Nb", "1d", 0, 0, 0.5], ["Te", "4j", 0.2594, 0, 0.2408], ["Te", "4k", 0.2407, 0.5, 0.2405]], "relaxed_in": "r²SCAN+rVV10", "starting_structure": "a calculated one from the Materials Project"}, "values": {"band_gap_eV": 1.56, "gap_type": null, "least_direct_gap_eV": null, "band_gap_with_spin_orbit_eV": 1.44}, "ground_state": {"method": "r²SCAN+rVV10", "program": "dft", "energy_above_hull_meV_per_atom": 0, "band_gap_eV": 1.11, "band_gap_with_spin_orbit_eV": 1.02, "magnetic_order": "none"}, "run_times": {"this_property": ["HSE06 single point with band energies (16 atoms, 54 k-points, bands at 4 k-points): 69 s on 16 vCPUs (AMD EPYC).", "HSE06 single point (16 atoms, 8 k-points): 16 s on 16 vCPUs (AMD EPYC).", "HSE06+SOC single point (16 atoms, 8 k-points): 81 s on 16 vCPUs (AMD EPYC).", "Together these used 44 vCPU-minutes."]}}